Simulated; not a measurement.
{"material": "amorphous Be₀.₆Sr₀.₄O₁ on monolayer MoTe₂", "family": "amorphous insulators on monolayer channels", "design": {"channel": "MoTe2", "host": "Be", "guest": "Sr", "share": 0.4, "nitrogen": 0}, "what": "one periodic stack of amorphous Be₀.₆Sr₀.₄O₁ and monolayer MoTe₂, with two interfaces", "formula": "Be51Mo12Sr34H8O89Te24", "method": "A stack is periodic, with one perfect trigonal prismatic sheet of 12 formula units between the two faces of a film of the insulator. The film was melted and quenched alone by the learned potential PET-MAD, with every mass set to 25 u, and four hydrogens on each face, which extra anions balance (two H₂O in an oxide). Restraints kept it within 21 Å, the anions apart, and each hydrogen on an anion near its face. That potential, with D3's dispersion, laid the sheet on the film and set the stack's height. Then r²SCAN+rVV10 relaxed its atoms for up to about eight steps at Γ, and r²SCAN at one other k-point lined up the sheet and the film's middle by the potentials at their atoms. The insulator's edges are medians over 6 cells of the glass alone, which PET-MAD quenched and r²SCAN relaxed. They are from PBE0 with 1/ε∞ of exact exchange, in one snapshot of PET-MAD's zero-point and 300 K vibrations. The sheet is cut from the 2H crystal, as r²SCAN+rVV10 relaxes that. Its edges are the free sheet's in HSE06, each moved as spin–orbit coupling moves r²SCAN's. The code is our DFT code, but for the crystal, the spin–orbit shifts and the glass's ε∞, which are VASP's.", "check_against_measurements": {"summary": "This method failed its check, against 20 barriers for holes by photoemission on MoS₂ and WS₂ of one or more layers. A change of insulator was 1.31 eV off (root mean square), where 0.5 was allowed and predicting no change gives 1.28. The values were 1.0 eV off, and the worst, one each of TiO₂ and ZnO, 2.5 eV. Three changes of channel on silica were 0.95 eV off, against 0.57. Six conduction edges by internal photoemission were from 0.4 eV too low to 1.4 eV too high. These figures are from before hydrogen was tethered to the anions in the melt. The channel's gap, which the barrier for electrons subtracts, is unchecked, as are the density, the permittivity and the bonds.", "properties": {}}, "caveats": ["The barriers rest on the dipoles of the film's faces, which the potential and the assumed amount of hydrogen set, and the standard errors leave that out. The potential feels no long-range field, and nothing keeps a film unpolarised. So a stack's barriers are for the film's middle, between faces whose own can differ by 2 eV. An insulator that is grown on a sheet may meet it quite differently, and its screening of the sheet's gap isn't included.", "A stack has a gap if r²SCAN gives it over 0.3 eV at its one k-point. The others are averaged in, and the mean is unsound if they are the majority.", "By our own rule, a cell is partly crystallised if its cations' strongest Bragg peak is over half a perfect crystal's. Glassy ones have 0.15 to 0.4 of it, and some lie between.", "The hybrid's gaps of these glasses can miss those of real films by about 2 eV either way. Silica's is 9.9 eV against a measured 8.9 (Afanas'ev and Stesmans, 2000).", "The quick quench leaves defects in some films, such as molecules of water, or silicon with under four anions."], "this_stack": {"electron_barrier_ev": 3.068, "hole_barrier_ev": 1.761, "r2scan_gap_at_one_k_point_ev": 1.147}, "mean_of_all_stacks": {"electron_barrier_ev": 3.3, "hole_barrier_ev": 1.53, "percent_with_a_gap": 100.0}, "partly_crystallised": false, "strongest_bragg_peak_of_the_cations": 0.144, "closest_pair_across_without_hydrogen": {"atoms": "Te–O", "angstrom": 3.11}, "hydrogens_on_no_anion": 0, "oxygens_with_two_or_more_hydrogens": 0, "quench_ps": 15.3, "structure_from_learned_potential": {"lattice_angstrom": [[12.271, 0.0, 0.0], [-6.135, 10.627, 0.0], [0.0, 0.0, 25.782]], "sites_fractional": [["Mo", 0.1395, 0.6483, 0.0632], ["Te", 0.805, 0.3086, 0.9951], ["Te", 0.804, 0.3147, 0.1336], ["Mo", 0.3057, 0.98, 0.0631], ["Te", 0.9736, 0.6467, 0.9929], ["Te", 0.9666, 0.6442, 0.1297], ["Mo", 0.1381, 0.1467, 0.0636], ["Te", 0.8035, 0.8139, 0.993], ["Te", 0.8063, 0.8127, 0.1333], ["Mo", 0.3053, 0.4823, 0.0637], ["Te", 0.9712, 0.1474, 0.9947], ["Te", 0.9723, 0.1463, 0.1338], ["Mo", 0.4708, 0.8132, 0.064], ["Te", 0.1374, 0.4805, 0.9941], ["Te", 0.139, 0.4826, 0.1338], ["Mo", 0.4696, 0.3127, 0.0632], ["Te", 0.1395, 0.9809, 0.9932], ["Te", 0.1363, 0.977, 0.1317], ["Mo", 0.6379, 0.6484, 0.0637], ["Te", 0.3029, 0.3138, 0.9936], ["Te", 0.3047, 0.315, 0.1319], ["Mo", 0.8052, 0.9797, 0.0642], ["Te", 0.4705, 0.6478, 0.9935], ["Te", 0.4724, 0.6473, 0.1338], ["Mo", 0.637, 0.1461, 0.0647], ["Te", 0.3057, 0.8134, 0.9933], ["Te", 0.305, 0.8148, 0.1336], ["Mo", 0.8027, 0.478, 0.0621], ["Te", 0.4726, 0.1463, 0.9937], ["Te", 0.47, 0.1477, 0.1335], ["Mo", 0.9702, 0.8131, 0.0618], ["Te", 0.6344, 0.4796, 0.9946], ["Te", 0.6382, 0.48, 0.1327], ["Mo", 0.9727, 0.3143, 0.0649], ["Te", 0.6374, 0.9791, 0.9945], ["Te", 0.6386, 0.98, 0.1337], ["O", 0.1626, 0.1354, 0.7466], ["Sr", 0.358, 0.8483, 0.7957], ["Sr", 0.3932, 0.4675, 0.3449], ["Sr", 0.3908, 0.2572, 0.6201], ["O", 0.5206, 0.9053, 0.8661], ["Be", 0.7494, 0.3078, 0.3989], ["O", 0.9396, 0.6286, 0.4071], ["O", 0.8183, 0.5902, 0.2506], ["O", 0.1743, 0.6321, 0.8573], ["O", 0.339, 0.4394, 0.4387], ["O", 0.1367, 0.3007, 0.5024], ["O", 0.9449, 0.4399, 0.8407], ["Sr", 0.4847, 0.974, 0.5558], ["Be", 0.215, 0.4368, 0.4612], ["Sr", 0.6841, 0.9044, 0.4602], ["Be", 0.9399, 0.5916, 0.4659], ["O", 0.8985, 0.3958, 0.4008], ["Be", 0.1586, 0.2481, 0.7228], ["O", 0.9073, 0.8674, 0.5742], ["Be", 0.2799, 0.4093, 0.6429], ["Sr", 0.1393, 0.933, 0.2767], ["O", 0.5843, 0.464, 0.5824], ["O", 0.956, 0.9682, 0.29], ["O", 0.739, 0.7668, 0.2698], ["O", 0.4362, 0.8987, 0.7026], ["Be", 0.5358, 0.5293, 0.6222], ["Be", 0.1033, 0.1307, 0.6427], ["O", 0.7865, 0.5566, 0.7891], ["O", 0.0217, 0.3543, 0.3231], ["Be", 0.9775, 0.4019, 0.4495], ["Sr", 0.7979, 0.7945, 0.6682], ["Sr", 0.7025, 0.3227, 0.8227], ["O", 0.0381, 0.643, 0.6977], ["Sr", 0.7529, 0.6643, 0.4139], ["Be", 0.9274, 0.8904, 0.345], ["Be", 0.5758, 0.043, 0.8501], ["Be", 0.9952, 0.7389, 0.693], ["O", 0.9776, 0.111, 0.4368], ["O", 0.812, 0.895, 0.378], ["Be", 0.5918, 0.8056, 0.6098], ["Be", 0.3415, 0.2029, 0.3447], ["Be", 0.7207, 0.8714, 0.7744], ["Be", 0.2153, 0.0621, 0.5554], ["O", 0.8602, 0.2538, 0.6179], ["Sr", 0.9854, 0.1463, 0.3411], ["O", 0.4883, 0.5473, 0.7851], ["O", 0.527, 0.3698, 0.8223], ["O", 0.2384, 0.5027, 0.6662], ["Sr", 0.4592, 0.6624, 0.7056], ["Be", 0.7186, 0.2156, 0.6141], ["Be", 0.5367, 0.9162, 0.6581], ["O", 0.2049, 0.1491, 0.231], ["O", 0.5726, 0.0821, 0.2978], ["Sr", 0.3259, 0.5689, 0.8417], ["O", 0.932, 0.771, 0.738], ["Be", 0.0136, 0.2413, 0.4622], ["Be", 0.1213, 0.4247, 0.3661], ["O", 0.2544, 0.9777, 0.4415], ["O", 0.6165, 0.0769, 0.6307], ["O", 0.0287, 0.8307, 0.6476], ["Be", 0.6774, 0.4432, 0.6176], ["O", 0.3352, 0.8373, 0.4007], ["O", 0.4328, 0.3506, 0.2602], ["O", 0.6749, 0.228, 0.4461], ["Sr", 0.4835, 0.0627, 0.3914], ["O", 0.9051, 0.2695, 0.484], ["O", 0.1383, 0.8203, 0.3605], ["Be", 0.9961, 0.7319, 0.3662], ["O", 0.1186, 0.3866, 0.8658], ["O", 0.2815, 0.2082, 0.5357], ["Sr", 0.2284, 0.0001, 0.6994], ["O", 0.2495, 0.2501, 0.3259], ["O", 0.0432, 0.9621, 0.3881], ["Sr", 0.1241, 0.5762, 0.2806], ["Be", 0.1585, 0.628, 0.5051], ["Sr", 0.9308, 0.2375, 0.8093], ["O", 0.5607, 0.4501, 0.4432], ["Be", 0.0163, 0.9407, 0.6179], ["O", 0.182, 0.7762, 0.4891], ["O", 0.4343, 0.4544, 0.6631], ["O", 0.6877, 0.3247, 0.6047], ["O", 0.5096, 0.0905, 0.814], ["O", 0.8999, 0.4831, 0.3156], ["Sr", 0.0321, 0.7284, 0.5646], ["Be", 0.2869, 0.251, 0.2694], ["Sr", 0.0422, 0.6607, 0.7939], ["Be", 0.2401, 0.8422, 0.4376], ["O", 0.298, 0.7897, 0.2973], ["O", 0.0598, 0.7228, 0.2427], ["Be", 0.5684, 0.8222, 0.8472], ["O", 0.1628, 0.6284, 0.57], ["O", 0.6839, 0.0706, 0.51], ["Sr", 0.869, 0.4316, 0.6825], ["Be", 0.6558, 0.2264, 0.2996], ["Be", 0.757, 0.188, 0.4787], ["Be", 0.4368, 0.4212, 0.8175], ["Sr", 0.5636, 0.119, 0.7206], ["O", 0.5745, 0.8102, 0.784], ["O", 0.1873, 0.2635, 0.6618], ["O", 0.3089, 0.3522, 0.841], ["O", 0.7596, 0.2321, 0.3398], ["O", 0.1609, 0.06, 0.6132], ["O", 0.0774, 0.1511, 0.8587], ["Sr", 0.0537, 0.3986, 0.5652], ["O", 0.285, 0.4108, 0.5804], ["O", 0.6256, 0.5547, 0.3154], ["O", 0.1028, 0.9602, 0.5154], ["O", 0.7275, 0.741, 0.7763], ["Be", 0.583, 0.3903, 0.3955], ["Be", 0.0837, 0.492, 0.8612], ["Be", 0.7913, 0.4689, 0.2813], ["O", 0.7952, 0.4804, 0.8946], ["O", 0.8315, 0.0007, 0.7721], ["O", 0.304, 0.9998, 0.5502], ["O", 0.6585, 0.3494, 0.2808], ["O", 0.6635, 0.8957, 0.6612], ["Be", 0.8145, 0.9128, 0.2778], ["Sr", 0.6798, 0.5753, 0.8665], ["Be", 0.9017, 0.3577, 0.3394], ["O", 0.7851, 0.2619, 0.7437], ["Sr", 0.2027, 0.1613, 0.4496], ["O", 0.0913, 0.3753, 0.4231], ["O", 0.8461, 0.6052, 0.502], ["Be", 0.5859, 0.6865, 0.8025], ["O", 0.0116, 0.5244, 0.4855], ["O", 0.8975, 0.7469, 0.3335], ["Be", 0.8127, 0.6796, 0.7667], ["Sr", 0.8354, 0.1113, 0.6936], ["O", 0.6335, 0.9751, 0.3776], ["O", 0.2437, 0.5364, 0.3481], ["Be", 0.686, 0.0728, 0.3294], ["Sr", 0.3412, 0.1554, 0.8075], ["Sr", 0.5706, 0.4336, 0.729], ["O", 0.2467, 0.5748, 0.4825], ["O", 0.5764, 0.7057, 0.864], ["O", 0.6361, 0.8437, 0.5519], ["O", 0.7179, 0.421, 0.3878], ["O", 0.5877, 0.6708, 0.6203], ["O", 0.7169, 0.1457, 0.8663], ["Be", 0.216, 0.9325, 0.5012], ["Sr", 0.7072, 0.6898, 0.5385], ["O", 0.4314, 0.203, 0.7096], ["O", 0.1963, 0.9118, 0.7861], ["Sr", 0.3907, 0.6825, 0.4085], ["Be", 0.688, 0.8941, 0.3499], ["Be", 0.9322, 0.9656, 0.425], ["Be", 0.7924, 0.6771, 0.288], ["Sr", 0.6705, 0.3856, 0.5069], ["Be", 0.629, 0.6846, 0.306], ["Sr", 0.814, 0.0426, 0.5734], ["O", 0.7434, 0.9851, 0.2965], ["Be", 0.4783, 0.5104, 0.4546], ["O", 0.4818, 0.3102, 0.3541], ["Be", 0.1739, 0.3011, 0.856], ["Sr", 0.3856, 0.627, 0.5536], ["Be", 0.2614, 0.8132, 0.3489], ["O", 0.4556, 0.8015, 0.6164], ["Be", 0.2378, 0.3054, 0.5408], ["Sr", 0.0094, 0.9683, 0.7924], ["Be", 0.1776, 0.9603, 0.387], ["Be", 0.5644, 0.3949, 0.3012], ["O", 0.5653, 0.7425, 0.337], ["Sr", 0.5043, 0.8709, 0.2697], ["O", 0.8675, 0.8725, 0.4739], ["Be", 0.9609, 0.9055, 0.5185], ["O", 0.1122, 0.3368, 0.7451], ["O", 0.5515, 0.6539, 0.4655], ["O", 0.2895, 0.0649, 0.3507], ["Sr", 0.2405, 0.701, 0.66], ["O", 0.7391, 0.5314, 0.6629], ["Be", 0.1953, 0.4765, 0.7251], ["O", 0.9629, 0.0304, 0.6489], ["Be", 0.8679, 0.4984, 0.3768], ["O", 0.2624, 0.6068, 0.7538], ["H", 0.4616, 0.3624, 0.2249], ["H", 0.0968, 0.7358, 0.2088], ["H", 0.9115, 0.641, 0.2436], ["H", 0.1165, 0.1208, 0.2349], ["H", 0.7378, 0.1225, 0.8988], ["H", 0.899, 0.4674, 0.865], ["H", 0.0401, 0.1316, 0.8928], ["H", 0.8038, 0.4531, 0.9284]]}, "structure_after_r2scan": {"lattice_angstrom": [[12.271, 0.0, 0.0], [-6.135, 10.627, 0.0], [0.0, 0.0, 25.782]], "sites_fractional": [["Mo", 0.06, 0.6496, 0.0604], ["Te", 0.7231, 0.3083, 0.9964], ["Te", 0.7257, 0.3157, 0.1327], ["Mo", 0.2259, 0.984, 0.0613], ["Te", 0.8931, 0.6529, 0.9918], ["Te", 0.8924, 0.6494, 0.1297], ["Mo", 0.0605, 0.1484, 0.0633], ["Te", 0.7259, 0.8181, 0.992], ["Te", 0.7252, 0.8153, 0.132], ["Mo", 0.2261, 0.4838, 0.0612], ["Te", 0.8945, 0.1499, 0.9937], ["Te", 0.8938, 0.1484, 0.1333], ["Mo", 0.3965, 0.8163, 0.0601], ["Te", 0.0579, 0.4811, 0.9913], ["Te", 0.0618, 0.486, 0.1317], ["Mo", 0.394, 0.3165, 0.0624], ["Te", 0.0584, 0.9826, 0.9921], ["Te", 0.058, 0.9791, 0.1322], ["Mo", 0.5593, 0.6494, 0.0613], ["Te", 0.2263, 0.3151, 0.993], ["Te", 0.2274, 0.3185, 0.132], ["Mo", 0.7256, 0.9833, 0.0629], ["Te", 0.393, 0.6481, 0.9903], ["Te", 0.3934, 0.6497, 0.1309], ["Mo", 0.5554, 0.1443, 0.0641], ["Te", 0.2277, 0.8169, 0.9904], ["Te", 0.2306, 0.8179, 0.1282], ["Mo", 0.7264, 0.4827, 0.0617], ["Te", 0.3934, 0.1495, 0.9924], ["Te", 0.3904, 0.1482, 0.1325], ["Mo", 0.8919, 0.8172, 0.062], ["Te", 0.5599, 0.4824, 0.9921], ["Te", 0.5619, 0.4845, 0.1316], ["Mo", 0.8954, 0.316, 0.0637], ["Te", 0.5612, 0.9846, 0.9916], ["Te", 0.5581, 0.9789, 0.1329], ["O", 0.1791, 0.1379, 0.7532], ["Sr", 0.3816, 0.8532, 0.7959], ["Sr", 0.3947, 0.4597, 0.3424], ["Sr", 0.4082, 0.2595, 0.6188], ["O", 0.5429, 0.906, 0.8676], ["Be", 0.7627, 0.3092, 0.3987], ["O", 0.9488, 0.6285, 0.4066], ["O", 0.823, 0.5875, 0.2513], ["O", 0.188, 0.6279, 0.8646], ["O", 0.3545, 0.4425, 0.4366], ["O", 0.1528, 0.3043, 0.5007], ["O", 0.9634, 0.4359, 0.842], ["Sr", 0.5021, 0.9706, 0.555], ["Be", 0.23, 0.438, 0.4606], ["Sr", 0.7029, 0.9084, 0.4593], ["Be", 0.9535, 0.5926, 0.4652], ["O", 0.912, 0.3979, 0.3998], ["Be", 0.1797, 0.2516, 0.7274], ["O", 0.9254, 0.8718, 0.5736], ["Be", 0.2963, 0.41, 0.6455], ["Sr", 0.1684, 0.9177, 0.2731], ["O", 0.6019, 0.4659, 0.5824], ["O", 0.9744, 0.9708, 0.288], ["O", 0.7553, 0.7661, 0.2708], ["O", 0.4603, 0.898, 0.7047], ["Be", 0.5568, 0.5325, 0.6232], ["Be", 0.1223, 0.1349, 0.643], ["O", 0.8089, 0.5533, 0.7882], ["O", 0.0353, 0.3581, 0.3218], ["Be", 0.9933, 0.4055, 0.4482], ["Sr", 0.8169, 0.7949, 0.6684], ["Sr", 0.7222, 0.3205, 0.8222], ["O", 0.0542, 0.6424, 0.6971], ["Sr", 0.7634, 0.6638, 0.4122], ["Be", 0.9514, 0.897, 0.3434], ["Be", 0.5991, 0.0437, 0.8511], ["Be", 0.0141, 0.7407, 0.6931], ["O", 0.9932, 0.1132, 0.4359], ["O", 0.8317, 0.8982, 0.3761], ["Be", 0.6087, 0.8062, 0.6094], ["Be", 0.3513, 0.1964, 0.3441], ["Be", 0.7415, 0.8674, 0.7774], ["Be", 0.2327, 0.0647, 0.5543], ["O", 0.8755, 0.253, 0.619], ["Sr", 0.0014, 0.1495, 0.3406], ["O", 0.5016, 0.5442, 0.7867], ["O", 0.5447, 0.3687, 0.8229], ["O", 0.2618, 0.5086, 0.6696], ["Sr", 0.4788, 0.6687, 0.7061], ["Be", 0.7335, 0.2151, 0.6152], ["Be", 0.5564, 0.9192, 0.6581], ["O", 0.1983, 0.1305, 0.2337], ["O", 0.5861, 0.0806, 0.2965], ["Sr", 0.3392, 0.5662, 0.8426], ["O", 0.9529, 0.7735, 0.7389], ["Be", 0.0288, 0.2439, 0.4613], ["Be", 0.1344, 0.4305, 0.3649], ["O", 0.2765, 0.9827, 0.4394], ["O", 0.6301, 0.0755, 0.6311], ["O", 0.0462, 0.8327, 0.6473], ["Be", 0.694, 0.4455, 0.6183], ["O", 0.3567, 0.8394, 0.3972], ["O", 0.4291, 0.3336, 0.261], ["O", 0.6896, 0.2288, 0.4458], ["Sr", 0.4995, 0.0672, 0.3904], ["O", 0.9217, 0.2736, 0.4829], ["O", 0.1547, 0.8173, 0.3638], ["Be", 0.0124, 0.7332, 0.3671], ["O", 0.1359, 0.384, 0.8719], ["O", 0.2943, 0.2102, 0.5349], ["Sr", 0.2387, 0.0059, 0.7017], ["O", 0.2532, 0.2396, 0.3282], ["O", 0.0619, 0.9647, 0.3878], ["Sr", 0.1313, 0.5755, 0.2791], ["Be", 0.1768, 0.6315, 0.504], ["Sr", 0.9536, 0.237, 0.8113], ["O", 0.5742, 0.4473, 0.4447], ["Be", 0.0343, 0.9441, 0.6176], ["O", 0.2058, 0.7809, 0.4871], ["O", 0.4521, 0.4564, 0.6627], ["O", 0.703, 0.3252, 0.6075], ["O", 0.5314, 0.0908, 0.8152], ["O", 0.9089, 0.483, 0.3145], ["Sr", 0.0511, 0.7327, 0.5632], ["Be", 0.284, 0.234, 0.2707], ["Sr", 0.0674, 0.6576, 0.7937], ["Be", 0.2596, 0.8447, 0.4344], ["O", 0.3005, 0.7991, 0.2919], ["O", 0.0572, 0.7062, 0.2347], ["Be", 0.5866, 0.8192, 0.8492], ["O", 0.1797, 0.6309, 0.5697], ["O", 0.7026, 0.0727, 0.5099], ["Sr", 0.882, 0.4318, 0.6839], ["Be", 0.6674, 0.225, 0.2988], ["Be", 0.7735, 0.1906, 0.4784], ["Be", 0.4533, 0.4194, 0.8201], ["Sr", 0.5792, 0.1195, 0.7204], ["O", 0.595, 0.8078, 0.7862], ["O", 0.2076, 0.2637, 0.6664], ["O", 0.3289, 0.3525, 0.847], ["O", 0.7729, 0.2323, 0.3386], ["O", 0.1788, 0.0633, 0.6125], ["O", 0.0962, 0.1498, 0.8628], ["Sr", 0.0654, 0.3993, 0.5642], ["O", 0.2895, 0.4058, 0.5827], ["O", 0.6155, 0.5399, 0.3166], ["O", 0.1209, 0.96, 0.5142], ["O", 0.7458, 0.7353, 0.7797], ["Be", 0.5933, 0.3878, 0.3961], ["Be", 0.0983, 0.4874, 0.867], ["Be", 0.795, 0.4673, 0.283], ["O", 0.814, 0.4806, 0.8945], ["O", 0.8519, 0.9973, 0.7742], ["O", 0.3264, 0.0074, 0.5481], ["O", 0.6641, 0.3457, 0.2814], ["O", 0.6847, 0.8993, 0.6599], ["Be", 0.8311, 0.9143, 0.2782], ["Sr", 0.6971, 0.571, 0.8644], ["Be", 0.9135, 0.3585, 0.3381], ["O", 0.8031, 0.2589, 0.7445], ["Sr", 0.2192, 0.1655, 0.4483], ["O", 0.1072, 0.3795, 0.4215], ["O", 0.8607, 0.6056, 0.5021], ["Be", 0.6011, 0.6821, 0.8044], ["O", 0.029, 0.5288, 0.484], ["O", 0.9234, 0.754, 0.3307], ["Be", 0.8341, 0.6779, 0.7671], ["Sr", 0.8523, 0.1091, 0.6953], ["O", 0.6492, 0.9753, 0.3761], ["O", 0.2563, 0.5446, 0.3465], ["Be", 0.7015, 0.0734, 0.328], ["Sr", 0.3606, 0.1539, 0.811], ["Sr", 0.5834, 0.4324, 0.7295], ["O", 0.2635, 0.5753, 0.483], ["O", 0.5911, 0.701, 0.8663], ["O", 0.6491, 0.8439, 0.5509], ["O", 0.729, 0.4204, 0.3866], ["O", 0.6068, 0.6737, 0.6207], ["O", 0.7395, 0.1465, 0.8674], ["Be", 0.2378, 0.9367, 0.4992], ["Sr", 0.7232, 0.6917, 0.538], ["O", 0.4454, 0.2024, 0.7106], ["O", 0.218, 0.9133, 0.7875], ["Sr", 0.4076, 0.6811, 0.4102], ["Be", 0.7055, 0.8946, 0.3491], ["Be", 0.949, 0.9669, 0.4241], ["Be", 0.83, 0.6983, 0.2837], ["Sr", 0.6851, 0.386, 0.508], ["Be", 0.6411, 0.6767, 0.3058], ["Sr", 0.8291, 0.041, 0.5745], ["O", 0.7599, 0.9867, 0.2951], ["Be", 0.4939, 0.5104, 0.4537], ["O", 0.489, 0.3026, 0.3563], ["Be", 0.1929, 0.2997, 0.8616], ["Sr", 0.3973, 0.6239, 0.5562], ["Be", 0.2768, 0.8136, 0.3476], ["O", 0.4727, 0.8013, 0.6176], ["Be", 0.2494, 0.3058, 0.5408], ["Sr", 0.0281, 0.9648, 0.7975], ["Be", 0.1945, 0.9618, 0.3855], ["Be", 0.5681, 0.389, 0.3026], ["O", 0.5833, 0.7433, 0.3366], ["Sr", 0.5141, 0.8666, 0.2758], ["O", 0.8844, 0.8736, 0.4728], ["Be", 0.9784, 0.9068, 0.5175], ["O", 0.1401, 0.3455, 0.7501], ["O", 0.5702, 0.655, 0.4643], ["O", 0.3034, 0.0581, 0.3461], ["Sr", 0.257, 0.7042, 0.66], ["O", 0.7525, 0.5342, 0.664], ["Be", 0.216, 0.4835, 0.728], ["O", 0.9825, 0.0329, 0.6498], ["Be", 0.8788, 0.4989, 0.376], ["O", 0.2764, 0.6148, 0.7569], ["H", 0.4598, 0.3452, 0.2258], ["H", 0.0805, 0.7092, 0.1989], ["H", 0.9156, 0.6286, 0.2413], ["H", 0.1111, 0.0865, 0.2465], ["H", 0.7631, 0.1224, 0.8992], ["H", 0.9183, 0.4665, 0.8648], ["H", 0.0577, 0.1279, 0.8966], ["H", 0.816, 0.4405, 0.9261]]}, "definitions": "The barrier for holes is the channel's valence edge less the insulator's, and that for electrons is the insulator's conduction edge less the channel's. By our own rule, the glass's valence edge passes over one filled level for every 20 anions, which in oxides usually puts it 0.2 to 0.7 eV under the highest, and with nitrogen can put it further. Its conduction edge passes over up to as many empty levels that are spread over fewer than ten atoms.", "run_times": ["r²SCAN and HSE06 on the channel in our DFT code, 2 runs (3 to 12 atoms): 17 to 235 s each on 16 vCPUs (AMD EPYC, Intel Xeon).", "melt, quench and vibrations of the glass with PET-MAD, 6 runs (126 atoms): 2,627 to 2,854 s each on 4 vCPUs (AMD EPYC).", "r²SCAN relaxation of the glass in our DFT code, 6 runs (126 atoms): 88 to 241 s each on 16 vCPUs (AMD EPYC).", "levels of the glass in our DFT code, once with HSE06 and twice with dielectric-dependent PBE0, 6 runs (126 atoms): 231 to 379 s each on 16 vCPUs (AMD EPYC).", "melt and quench of the film with PET-MAD, 16 runs (182 atoms): 2,975 to 3,681 s each on 4 vCPUs (AMD EPYC).", "relaxation of the sheet on the film with PET-MAD and D3, 16 runs (218 atoms): 754 to 1,053 s each on 4 vCPUs (AMD EPYC).", "r²SCAN+rVV10 relaxation of the stack in our DFT code, 16 runs (218 atoms): 121 to 629 s each on 16 vCPUs (AMD EPYC, Intel Xeon)."]}